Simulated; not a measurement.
{"material": "amorphous DyGaO₃ on GaN", "family": "amorphous insulators on GaN and silicon carbide", "design": {"channel": "GaN", "host": "Dy", "guest": "Ga", "share": 0.5, "nitrogen": 0}, "what": "one periodic stack of amorphous DyGaO₃ and GaN(0001), with two interfaces", "formula": "Dy23Ga143H18N120O78", "method": "Quenched from the melt with the learned potential PET-MAD, and partly relaxed in r²SCAN (our DFT code) with the channel's inner planes held. The barriers use this stack's line-up, HSE06 edges for the channel, and dielectric-dependent PBE0 edges for the vibrating glass. The channel is two mirrored halves, whose backs are capped with hydrogen and face each other across a gap.", "check_against_measurements": {"summary": "Barriers for holes were compared with 18 photoemission values from three groups, mostly of simple oxides on GaN. A change of insulator within one group's values was 0.63 eV off, against 1.03 eV for predicting no change, but among the metal oxides alone it was hardly better than predicting no change. Barriers for electrons failed the same check (1.6 eV off, no better than no change), and oxynitrides, the interface's own dipole and the other properties are unchecked.", "properties": {"barrier for holes": {"bar": "missed, with an error in a change of 0.63 eV, where 0.5 was allowed and predicting no change gives 1.03", "least_change_taken_as_resolved": "0.65 eV"}}, "failed": {"barrier for electrons": "an error in a change of 1.63 eV, against a bar of 0.50 and 1.60 for predicting no change"}}, "known_limit": "Against 12 measured cases on GaN and SiC, ten of this method's conduction edges were within about 0.8 eV, as often high as low. MgO's was about 3 eV too low, and that of an oxide of Al and Ti 1.5 eV too high. So a change in the barrier for electrons between insulators was no better than predicting none. Where our DFT code holds a lanthanide's 4f shell in the core, it uses pslibrary's PAW files with an added f projector. That projector was set by agreement with VASP, so a repeat in VASP isn't wholly independent.", "caveats": ["The learned potential treated Dy as Y. DFT has Dy with its 4f shell in the core, so the edges leave out any 4f levels.", "By our own rule, a cell is partly crystallised if its cations' strongest Bragg peak is over half a perfect crystal's. Glassy ones have 0.15 to 0.4 of it, and some lie between.", "The hybrid's gaps of these glasses can miss those of real films by about 2 eV either way. Silica's is 9.9 eV against a measured 8.9 (Afanas'ev and Stesmans, 2000), and MgO's barriers on GaN are 2.3 eV for holes and 0.1 for electrons, against a measured 1.2 and 2.8 (Supardan and colleagues, 2019)."], "against_photoemission": "This very pair wasn't compared. In the check's Ga₂O₃ on GaN, the insulator's conduction edge over the channel's valence edge is 0.38 eV below one group's measured value, and the barrier for holes is within 0.1 eV of one group's measured value. This design may miss by another amount.", "quench_ps": 13.8, "partly_crystallised": false, "strongest_bragg_peak_of_the_cations": 0.179, "barriers_ev": {"electrons": 0.811, "holes": 1.356}, "r2scan_gap_at_one_k_point_ev": 2.346, "largest_force_left_ev_angstrom": 0.081, "structure_from_learned_potential": {"lattice_angstrom": [[9.567, 5.524, 0.0], [-9.567, 5.524, 0.0], [0.0, 0.0, 46.35]], "sites_fractional": [["Ga", 0.9905, 0.4989, 0.6069], ["Ga", 0.1694, 0.8337, 0.6063], ["Ga", 0.9981, 0.9969, 0.6054], ["Ga", 0.165, 0.3372, 0.6043], ["Ga", 0.3368, 0.6718, 0.6051], ["Ga", 0.3285, 0.1645, 0.6052], ["Ga", 0.4978, 0.498, 0.6051], ["Ga", 0.6659, 0.8352, 0.6038], ["Ga", 0.4966, 0.0022, 0.6047], ["Ga", 0.6627, 0.3358, 0.603], ["Ga", 0.8286, 0.6661, 0.6049], ["Ga", 0.8342, 0.1626, 0.6051], ["N", 0.1636, 0.6643, 0.5927], ["N", 0.3291, 0.9997, 0.5909], ["N", 0.1609, 0.1661, 0.592], ["N", 0.3333, 0.5025, 0.5914], ["N", 0.5005, 0.8376, 0.5908], ["N", 0.4937, 0.3308, 0.5905], ["N", 0.6632, 0.6657, 0.5911], ["N", 0.8355, 0.9985, 0.5908], ["N", 0.6684, 0.1684, 0.5918], ["N", 0.8305, 0.5018, 0.5908], ["N", 0.0004, 0.8327, 0.5923], ["N", 0.9959, 0.3348, 0.5919], ["Ga", 0.166, 0.6662, 0.55], ["Ga", 0.3326, 0.9998, 0.5492], ["Ga", 0.1659, 0.1664, 0.5495], ["Ga", 0.3337, 0.5006, 0.5493], ["Ga", 0.4999, 0.8339, 0.5491], ["Ga", 0.4989, 0.333, 0.5489], ["Ga", 0.6663, 0.6663, 0.5492], ["Ga", 0.834, 1.0, 0.5489], ["Ga", 0.667, 0.1667, 0.5495], ["Ga", 0.8336, 0.5004, 0.549], ["Ga", 0.0005, 0.8334, 0.5497], ["Ga", 0.9991, 0.3338, 0.5496], ["N", 0.0, 0.5, 0.5355], ["N", 0.1667, 0.8333, 0.5355], ["N", 0.0, 0.0, 0.5355], ["N", 0.1667, 0.3333, 0.5355], ["N", 0.3333, 0.6667, 0.5355], ["N", 0.3333, 0.1667, 0.5355], ["N", 0.5, 0.5, 0.5355], ["N", 0.6667, 0.8333, 0.5355], ["N", 0.5, 0.0, 0.5355], ["N", 0.6667, 0.3333, 0.5355], ["N", 0.8333, 0.6667, 0.5355], ["N", 0.8333, 0.1667, 0.5355], ["Ga", 0.0, 0.5, 0.4933], ["Ga", 0.1667, 0.8333, 0.4933], ["Ga", 0.0, 0.0, 0.4933], ["Ga", 0.1667, 0.3333, 0.4933], ["Ga", 0.3333, 0.6667, 0.4933], ["Ga", 0.3333, 0.1667, 0.4933], ["Ga", 0.5, 0.5, 0.4933], ["Ga", 0.6667, 0.8333, 0.4933], ["Ga", 0.5, 0.0, 0.4933], ["Ga", 0.6667, 0.3333, 0.4933], ["Ga", 0.8333, 0.6667, 0.4933], ["Ga", 0.8333, 0.1667, 0.4933], ["N", 0.1667, 0.6667, 0.4795], ["N", 0.3333, 1.0, 0.4795], ["N", 0.1667, 0.1667, 0.4795], ["N", 0.3333, 0.5, 0.4795], ["N", 0.5, 0.8333, 0.4795], ["N", 0.5, 0.3333, 0.4795], ["N", 0.6667, 0.6667, 0.4795], ["N", 0.8333, 1.0, 0.4795], ["N", 0.6667, 0.1667, 0.4795], ["N", 0.8333, 0.5, 0.4795], ["N", 0.0, 0.8333, 0.4795], ["N", 1.0, 0.3333, 0.4795], ["Ga", 0.1667, 0.6667, 0.4372], ["Ga", 0.3333, 1.0, 0.4372], ["Ga", 0.1667, 0.1667, 0.4372], ["Ga", 0.3333, 0.5, 0.4372], ["Ga", 0.5, 0.8333, 0.4372], ["Ga", 0.5, 0.3333, 0.4372], ["Ga", 0.6667, 0.6667, 0.4372], ["Ga", 0.8333, 1.0, 0.4372], ["Ga", 0.6667, 0.1667, 0.4372], ["Ga", 0.8333, 0.5, 0.4372], ["Ga", 0.0, 0.8333, 0.4372], ["Ga", 1.0, 0.3333, 0.4372], ["N", 0.0, 0.5, 0.4234], ["N", 0.1667, 0.8333, 0.4234], ["N", 0.0, 0.0, 0.4234], ["N", 0.1667, 0.3333, 0.4234], ["N", 0.3333, 0.6667, 0.4234], ["N", 0.3333, 0.1667, 0.4234], ["N", 0.5, 0.5, 0.4234], ["N", 0.6667, 0.8333, 0.4234], ["N", 0.5, 0.0, 0.4234], ["N", 0.6667, 0.3333, 0.4234], ["N", 0.8333, 0.6667, 0.4234], ["N", 0.8333, 0.1667, 0.4234], ["Ga", 0.0, 0.5, 0.3812], ["Ga", 0.1667, 0.8333, 0.3812], ["Ga", 0.0, 0.0, 0.3812], ["Ga", 0.1667, 0.3333, 0.3812], ["Ga", 0.3333, 0.6667, 0.3812], ["Ga", 0.3333, 0.1667, 0.3812], ["Ga", 0.5, 0.5, 0.3812], ["Ga", 0.6667, 0.8333, 0.3812], ["Ga", 0.5, 0.0, 0.3812], ["Ga", 0.6667, 0.3333, 0.3812], ["Ga", 0.8333, 0.6667, 0.3812], ["Ga", 0.8333, 0.1667, 0.3812], ["N", 0.1667, 0.6667, 0.3674], ["N", 0.3333, 1.0, 0.3674], ["N", 0.1667, 0.1667, 0.3674], ["N", 0.3333, 0.5, 0.3674], ["N", 0.5, 0.8333, 0.3674], ["N", 0.5, 0.3333, 0.3674], ["N", 0.6667, 0.6667, 0.3674], ["N", 0.8333, 1.0, 0.3674], ["N", 0.6667, 0.1667, 0.3674], ["N", 0.8333, 0.5, 0.3674], ["N", 0.0, 0.8333, 0.3674], ["N", 1.0, 0.3333, 0.3674], ["H", 0.3333, 1.0, 0.3454], ["H", 0.1667, 0.1667, 0.3454], ["H", 0.3333, 0.5, 0.3454], ["H", 0.5, 0.8333, 0.3454], ["H", 0.6667, 0.6667, 0.3454], ["H", 0.6667, 0.1667, 0.3454], ["H", 0.8333, 0.5, 0.3454], ["H", 0.0, 0.8333, 0.3454], ["H", 1.0, 0.3333, 0.3454], ["Ga", 0.0042, 0.4977, 0.9981], ["Ga", 0.1734, 0.8334, 0.9984], ["Ga", 0.0067, 0.0008, 0.0007], ["Ga", 0.1688, 0.3306, 0.004], ["Ga", 0.339, 0.6617, 0.9992], ["Ga", 0.3382, 0.1645, 0.0003], ["Ga", 0.5066, 0.5026, 0.9986], ["Ga", 0.6732, 0.8348, 0.0024], ["Ga", 0.5041, 0.9986, 0.9991], ["Ga", 0.6751, 0.3357, 0.9997], ["Ga", 0.8417, 0.6707, 0.9994], ["Ga", 0.8392, 0.1674, 0.0018], ["N", 0.1717, 0.665, 0.0123], ["N", 0.3369, 0.9982, 0.0139], ["N", 0.1713, 0.1628, 0.015], ["N", 0.3395, 0.4984, 0.0144], ["N", 0.5027, 0.831, 0.0138], ["N", 0.5058, 0.3344, 0.0126], ["N", 0.6735, 0.6672, 0.0142], ["N", 0.8415, 0.0017, 0.0144], ["N", 0.6702, 0.1661, 0.0138], ["N", 0.8404, 0.5031, 0.0133], ["N", 0.0078, 0.8359, 0.0135], ["N", 0.0023, 0.334, 0.0154], ["Ga", 0.1671, 0.6663, 0.055], ["Ga", 0.3335, 0.9993, 0.0557], ["Ga", 0.1673, 0.1655, 0.0567], ["Ga", 0.3352, 0.5009, 0.0562], ["Ga", 0.4997, 0.8331, 0.0558], ["Ga", 0.5009, 0.3338, 0.0553], ["Ga", 0.6676, 0.6661, 0.0559], ["Ga", 0.8347, 0.0004, 0.0565], ["Ga", 0.6664, 0.1664, 0.0558], ["Ga", 0.8347, 0.5006, 0.0554], ["Ga", 0.0013, 0.8334, 0.0557], ["Ga", 0.9999, 0.3341, 0.0567], ["N", 0.0, 0.5, 0.0698], ["N", 0.1667, 0.8333, 0.0698], ["N", 0.0, 0.0, 0.0698], ["N", 0.1667, 0.3333, 0.0698], ["N", 0.3333, 0.6667, 0.0698], ["N", 0.3333, 0.1667, 0.0698], ["N", 0.5, 0.5, 0.0698], ["N", 0.6667, 0.8333, 0.0698], ["N", 0.5, 0.0, 0.0698], ["N", 0.6667, 0.3333, 0.0698], ["N", 0.8333, 0.6667, 0.0698], ["N", 0.8333, 0.1667, 0.0698], ["Ga", 0.0, 0.5, 0.1121], ["Ga", 0.1667, 0.8333, 0.1121], ["Ga", 0.0, 0.0, 0.1121], ["Ga", 0.1667, 0.3333, 0.1121], ["Ga", 0.3333, 0.6667, 0.1121], ["Ga", 0.3333, 0.1667, 0.1121], ["Ga", 0.5, 0.5, 0.1121], ["Ga", 0.6667, 0.8333, 0.1121], ["Ga", 0.5, 0.0, 0.1121], ["Ga", 0.6667, 0.3333, 0.1121], ["Ga", 0.8333, 0.6667, 0.1121], ["Ga", 0.8333, 0.1667, 0.1121], ["N", 0.1667, 0.6667, 0.1259], ["N", 0.3333, 1.0, 0.1259], ["N", 0.1667, 0.1667, 0.1259], ["N", 0.3333, 0.5, 0.1259], ["N", 0.5, 0.8333, 0.1259], ["N", 0.5, 0.3333, 0.1259], ["N", 0.6667, 0.6667, 0.1259], ["N", 0.8333, 1.0, 0.1259], ["N", 0.6667, 0.1667, 0.1259], ["N", 0.8333, 0.5, 0.1259], ["N", 0.0, 0.8333, 0.1259], ["N", 1.0, 0.3333, 0.1259], ["Ga", 0.1667, 0.6667, 0.1681], ["Ga", 0.3333, 1.0, 0.1681], ["Ga", 0.1667, 0.1667, 0.1681], ["Ga", 0.3333, 0.5, 0.1681], ["Ga", 0.5, 0.8333, 0.1681], ["Ga", 0.5, 0.3333, 0.1681], ["Ga", 0.6667, 0.6667, 0.1681], ["Ga", 0.8333, 1.0, 0.1681], ["Ga", 0.6667, 0.1667, 0.1681], ["Ga", 0.8333, 0.5, 0.1681], ["Ga", 0.0, 0.8333, 0.1681], ["Ga", 1.0, 0.3333, 0.1681], ["N", 0.0, 0.5, 0.1819], ["N", 0.1667, 0.8333, 0.1819], ["N", 0.0, 0.0, 0.1819], ["N", 0.1667, 0.3333, 0.1819], ["N", 0.3333, 0.6667, 0.1819], ["N", 0.3333, 0.1667, 0.1819], ["N", 0.5, 0.5, 0.1819], ["N", 0.6667, 0.8333, 0.1819], ["N", 0.5, 0.0, 0.1819], ["N", 0.6667, 0.3333, 0.1819], ["N", 0.8333, 0.6667, 0.1819], ["N", 0.8333, 0.1667, 0.1819], ["Ga", 0.0, 0.5, 0.2241], ["Ga", 0.1667, 0.8333, 0.2241], ["Ga", 0.0, 0.0, 0.2241], ["Ga", 0.1667, 0.3333, 0.2241], ["Ga", 0.3333, 0.6667, 0.2241], ["Ga", 0.3333, 0.1667, 0.2241], ["Ga", 0.5, 0.5, 0.2241], ["Ga", 0.6667, 0.8333, 0.2241], ["Ga", 0.5, 0.0, 0.2241], ["Ga", 0.6667, 0.3333, 0.2241], ["Ga", 0.8333, 0.6667, 0.2241], ["Ga", 0.8333, 0.1667, 0.2241], ["N", 0.1667, 0.6667, 0.2379], ["N", 0.3333, 1.0, 0.2379], ["N", 0.1667, 0.1667, 0.2379], ["N", 0.3333, 0.5, 0.2379], ["N", 0.5, 0.8333, 0.2379], ["N", 0.5, 0.3333, 0.2379], ["N", 0.6667, 0.6667, 0.2379], ["N", 0.8333, 1.0, 0.2379], ["N", 0.6667, 0.1667, 0.2379], ["N", 0.8333, 0.5, 0.2379], ["N", 0.0, 0.8333, 0.2379], ["N", 1.0, 0.3333, 0.2379], ["H", 0.3333, 1.0, 0.26], ["H", 0.1667, 0.1667, 0.26], ["H", 0.3333, 0.5, 0.26], ["H", 0.5, 0.8333, 0.26], ["H", 0.6667, 0.6667, 0.26], ["H", 0.6667, 0.1667, 0.26], ["H", 0.8333, 0.5, 0.26], ["H", 0.0, 0.8333, 0.26], ["H", 1.0, 0.3333, 0.26], ["O", 0.1704, 0.8375, 0.647], ["Ga", 0.0036, 0.8115, 0.6609], ["Ga", 0.1897, 0.1838, 0.9447], ["O", 0.0139, 0.9436, 0.82], ["O", 0.9728, 0.3468, 0.9093], ["Ga", 0.7752, 0.5061, 0.7785], ["Dy", 0.7268, 0.698, 0.7383], ["O", 0.3594, 0.8454, 0.8477], ["O", 0.6527, 0.571, 0.7818], ["O", 0.8417, 0.1576, 0.9616], ["Dy", 0.3484, 0.8184, 0.9326], ["Ga", 0.9156, 0.7294, 0.875], ["Ga", 0.8693, 0.4938, 0.8325], ["O", 0.1745, 0.2464, 0.7906], ["O", 0.5834, 0.3012, 0.6921], ["Dy", 0.4114, 0.3642, 0.7862], ["Dy", 0.6765, 0.176, 0.6655], ["O", 0.4858, 0.0211, 0.6434], ["Dy", 0.5042, 0.1694, 0.9309], ["O", 0.8959, 0.5858, 0.9014], ["Ga", 0.0185, 0.8296, 0.9405], ["O", 0.7313, 0.8383, 0.6975], ["O", 0.7062, 0.2162, 0.9123], ["O", 0.6508, 0.346, 0.6425], ["O", 0.9311, 0.4104, 0.8566], ["O", 0.9273, 0.1111, 0.6971], ["O", 0.1584, 0.3508, 0.644], ["O", 0.1474, 0.4943, 0.8138], ["O", 0.4882, 0.598, 0.8677], ["O", 0.427, 0.1722, 0.7972], ["Dy", 0.3837, 0.3576, 0.8766], ["O", 0.4907, 0.2938, 0.7467], ["O", 0.5019, 0.4916, 0.645], ["O", 0.3743, 0.9849, 0.9062], ["O", 0.7418, 0.37, 0.8051], ["O", 0.7561, 0.8643, 0.8024], ["O", 0.5359, 0.5353, 0.9595], ["Ga", 0.4589, 0.4014, 0.7206], ["O", 0.7872, 0.5024, 0.7391], ["Dy", 0.3642, 0.8817, 0.6788], ["Dy", 0.411, 0.0373, 0.7638], ["O", 0.3833, 0.4803, 0.7459], ["O", 0.1672, 0.8275, 0.9582], ["O", 0.6778, 0.9484, 0.8557], ["Dy", 0.3135, 0.6152, 0.8504], ["O", 0.1511, 0.4093, 0.7064], ["Ga", 0.8528, 0.9559, 0.8357], ["O", 0.8634, 0.0991, 0.7592], ["O", 0.6273, 0.1593, 0.8414], ["O", 0.7937, 0.5887, 0.8474], ["Dy", 0.8008, 0.5092, 0.6779], ["Dy", 0.2435, 0.9404, 0.8712], ["O", 0.9431, 0.8462, 0.7506], ["Dy", 0.1619, 0.5224, 0.6664], ["Ga", 0.2882, 0.5602, 0.7298], ["Ga", 0.0791, 0.5305, 0.7824], ["O", 0.0017, 0.4626, 0.9591], ["O", 0.8667, 0.6916, 0.9599], ["Dy", 0.6987, 0.9794, 0.7265], ["O", 0.9384, 0.365, 0.7696], ["Dy", 0.7035, 0.5228, 0.9295], ["O", 0.971, 0.4963, 0.6472], ["O", 0.0104, 0.005, 0.9559], ["Dy", 0.9947, 0.0254, 0.7785], ["Ga", 0.6622, 0.3073, 0.7285], ["O", 0.4874, 0.9938, 0.9604], ["Dy", 0.1781, 0.45, 0.9319], ["Ga", 0.4733, 0.3213, 0.6618], ["Ga", 0.6752, 0.8293, 0.8899], ["Ga", 0.8339, 0.004, 0.9436], ["Dy", 0.6315, 0.632, 0.8322], ["O", 0.2892, 0.9296, 0.7212], ["O", 0.8075, 0.816, 0.863], ["O", 0.155, 0.3047, 0.9655], ["Ga", 0.0685, 0.8121, 0.8116], ["O", 0.6767, 0.8398, 0.6432], ["O", 0.3499, 0.6859, 0.6448], ["O", 0.3422, 0.3096, 0.6916], ["O", 0.6968, 0.3428, 0.9597], ["Ga", 0.5351, 0.9643, 0.8375], ["O", 0.2157, 0.377, 0.8538], ["Dy", 0.9559, 0.2863, 0.7276], ["O", 0.9667, 0.6169, 0.7953], ["O", 0.8152, 0.0114, 0.9052], ["Ga", 0.5742, 0.8082, 0.789], ["O", 0.6972, 0.7049, 0.9143], ["O", 0.8282, 0.1298, 0.6447], ["O", 0.5151, 0.7886, 0.9125], ["O", 0.5041, 0.399, 0.8309], ["O", 0.922, 0.1521, 0.8263], ["O", 0.6462, 0.1563, 0.7498], ["O", 0.838, 0.6737, 0.6448], ["O", 0.5752, 0.0027, 0.6948], ["Ga", 0.5578, 0.6959, 0.9412], ["O", 0.3144, 0.178, 0.6444], ["Dy", 0.8068, 0.1818, 0.8777], ["O", 0.3266, 0.1595, 0.9603], ["Ga", 0.1125, 0.3091, 0.8217], ["O", 0.0668, 0.7522, 0.8487], ["O", 0.5307, 0.3545, 0.9076], ["O", 0.2232, 0.2859, 0.9123], ["O", 0.6909, 0.8523, 0.9627], ["O", 0.9789, 0.7179, 0.6954], ["Dy", 0.0926, 0.776, 0.7383], ["Dy", 0.142, 0.1961, 0.6731], ["Dy", 0.7679, 0.1849, 0.7927], ["O", 0.6087, 0.5549, 0.7025], ["O", 0.0485, 0.8683, 0.9017], ["O", 0.1787, 0.6201, 0.7497], ["O", 0.5919, 0.7896, 0.7506], ["O", 0.1918, 0.885, 0.7813], ["O", 0.5512, 0.9653, 0.7956], ["Dy", 0.5391, 0.6737, 0.6722], ["O", 0.4596, 0.6601, 0.811], ["O", 0.8218, 0.331, 0.7016], ["Ga", 0.8408, 0.3072, 0.9417], ["O", 0.3583, 0.6789, 0.6985], ["Ga", 0.8229, 0.9745, 0.6665], ["Ga", 0.0062, 0.5134, 0.8909], ["Ga", 0.5042, 0.2285, 0.8332], ["O", 0.1977, 0.6165, 0.8968], ["O", 0.9912, 0.9767, 0.6498], ["O", 0.3493, 0.6431, 0.959], ["O", 0.3557, 0.1535, 0.8585]]}, "structure_after_r2scan": {"lattice_angstrom": [[9.567, 5.524, 0.0], [-9.567, 5.524, 0.0], [0.0, 0.0, 46.35]], "sites_fractional": [["Ga", 0.9882, 0.4982, 0.607], ["Ga", 0.1679, 0.8332, 0.6065], ["Ga", 0.9964, 0.9963, 0.6057], ["Ga", 0.1634, 0.3372, 0.6043], ["Ga", 0.3356, 0.6709, 0.6051], ["Ga", 0.3268, 0.1644, 0.6055], ["Ga", 0.4964, 0.4975, 0.6053], ["Ga", 0.6644, 0.8343, 0.6041], ["Ga", 0.495, 0.0015, 0.6051], ["Ga", 0.6615, 0.3356, 0.6032], ["Ga", 0.8272, 0.6654, 0.6049], ["Ga", 0.8327, 0.162, 0.6053], ["N", 0.1622, 0.6637, 0.5928], ["N", 0.3277, 0.9995, 0.5911], ["N", 0.1592, 0.1658, 0.5922], ["N", 0.3322, 0.5018, 0.5914], ["N", 0.4992, 0.8371, 0.5909], ["N", 0.4924, 0.3305, 0.5906], ["N", 0.6619, 0.6654, 0.5912], ["N", 0.834, 0.9977, 0.5909], ["N", 0.6667, 0.1678, 0.592], ["N", 0.8291, 0.5016, 0.5907], ["N", 0.9995, 0.8327, 0.5925], ["N", 0.9941, 0.3342, 0.5919], ["Ga", 0.1658, 0.6661, 0.5501], ["Ga", 0.3325, 0.9999, 0.5494], ["Ga", 0.1656, 0.1664, 0.5496], ["Ga", 0.3337, 0.5006, 0.5494], ["Ga", 0.4998, 0.8339, 0.5492], ["Ga", 0.4987, 0.333, 0.549], ["Ga", 0.666, 0.6662, 0.5493], ["Ga", 0.8339, 0.9999, 0.5491], ["Ga", 0.6668, 0.1666, 0.5496], ["Ga", 0.8335, 0.5005, 0.5491], ["Ga", 0.0004, 0.8335, 0.5498], ["Ga", 0.9989, 0.3338, 0.5497], ["N", 0.0, 0.5, 0.5355], ["N", 0.1667, 0.8333, 0.5355], ["N", 0.0, 0.0, 0.5355], ["N", 0.1667, 0.3333, 0.5355], ["N", 0.3333, 0.6667, 0.5355], ["N", 0.3333, 0.1667, 0.5355], ["N", 0.5, 0.5, 0.5355], ["N", 0.6667, 0.8333, 0.5355], ["N", 0.5, 0.0, 0.5355], ["N", 0.6667, 0.3333, 0.5355], ["N", 0.8333, 0.6667, 0.5355], ["N", 0.8333, 0.1667, 0.5355], ["Ga", 0.0, 0.5, 0.4933], ["Ga", 0.1667, 0.8333, 0.4933], ["Ga", 0.0, 0.0, 0.4933], ["Ga", 0.1667, 0.3333, 0.4933], ["Ga", 0.3333, 0.6667, 0.4933], ["Ga", 0.3333, 0.1667, 0.4933], ["Ga", 0.5, 0.5, 0.4933], ["Ga", 0.6667, 0.8333, 0.4933], ["Ga", 0.5, 0.0, 0.4933], ["Ga", 0.6667, 0.3333, 0.4933], ["Ga", 0.8333, 0.6667, 0.4933], ["Ga", 0.8333, 0.1667, 0.4933], ["N", 0.1667, 0.6667, 0.4795], ["N", 0.3333, 1.0, 0.4795], ["N", 0.1667, 0.1667, 0.4795], ["N", 0.3333, 0.5, 0.4795], ["N", 0.5, 0.8333, 0.4795], ["N", 0.5, 0.3333, 0.4795], ["N", 0.6667, 0.6667, 0.4795], ["N", 0.8333, 1.0, 0.4795], ["N", 0.6667, 0.1667, 0.4795], ["N", 0.8333, 0.5, 0.4795], ["N", 0.0, 0.8333, 0.4795], ["N", 1.0, 0.3333, 0.4795], ["Ga", 0.1667, 0.6667, 0.4372], ["Ga", 0.3333, 1.0, 0.4372], ["Ga", 0.1667, 0.1667, 0.4372], ["Ga", 0.3333, 0.5, 0.4372], ["Ga", 0.5, 0.8333, 0.4372], ["Ga", 0.5, 0.3333, 0.4372], ["Ga", 0.6667, 0.6667, 0.4372], ["Ga", 0.8333, 1.0, 0.4372], ["Ga", 0.6667, 0.1667, 0.4372], ["Ga", 0.8333, 0.5, 0.4372], ["Ga", 0.0, 0.8333, 0.4372], ["Ga", 1.0, 0.3333, 0.4372], ["N", 0.0, 0.5, 0.4234], ["N", 0.1667, 0.8333, 0.4234], ["N", 0.0, 0.0, 0.4234], ["N", 0.1667, 0.3333, 0.4234], ["N", 0.3333, 0.6667, 0.4234], ["N", 0.3333, 0.1667, 0.4234], ["N", 0.5, 0.5, 0.4234], ["N", 0.6667, 0.8333, 0.4234], ["N", 0.5, 0.0, 0.4234], ["N", 0.6667, 0.3333, 0.4234], ["N", 0.8333, 0.6667, 0.4234], ["N", 0.8333, 0.1667, 0.4234], ["Ga", 0.0, 0.5, 0.3812], ["Ga", 0.1667, 0.8333, 0.3812], ["Ga", 0.0, 0.0, 0.3812], ["Ga", 0.1667, 0.3333, 0.3812], ["Ga", 0.3333, 0.6667, 0.3812], ["Ga", 0.3333, 0.1667, 0.3812], ["Ga", 0.5, 0.5, 0.3812], ["Ga", 0.6667, 0.8333, 0.3812], ["Ga", 0.5, 0.0, 0.3812], ["Ga", 0.6667, 0.3333, 0.3812], ["Ga", 0.8333, 0.6667, 0.3812], ["Ga", 0.8333, 0.1667, 0.3812], ["N", 0.1667, 0.6667, 0.3674], ["N", 0.3333, 1.0, 0.3674], ["N", 0.1667, 0.1667, 0.3674], ["N", 0.3333, 0.5, 0.3674], ["N", 0.5, 0.8333, 0.3674], ["N", 0.5, 0.3333, 0.3674], ["N", 0.6667, 0.6667, 0.3674], ["N", 0.8333, 1.0, 0.3674], ["N", 0.6667, 0.1667, 0.3674], ["N", 0.8333, 0.5, 0.3674], ["N", 0.0, 0.8333, 0.3674], ["N", 1.0, 0.3333, 0.3674], ["H", 0.3333, 1.0, 0.3454], ["H", 0.1667, 0.1667, 0.3454], ["H", 0.3333, 0.5, 0.3454], ["H", 0.5, 0.8333, 0.3454], ["H", 0.6667, 0.6667, 0.3454], ["H", 0.6667, 0.1667, 0.3454], ["H", 0.8333, 0.5, 0.3454], ["H", 0.0, 0.8333, 0.3454], ["H", 1.0, 0.3333, 0.3454], ["Ga", 0.0021, 0.498, 0.9982], ["Ga", 0.1708, 0.8339, 0.9985], ["Ga", 0.0047, 0.0015, 0.0005], ["Ga", 0.1672, 0.3316, 0.004], ["Ga", 0.3368, 0.6622, 0.999], ["Ga", 0.3357, 0.1652, 0.0003], ["Ga", 0.5047, 0.5036, 0.9988], ["Ga", 0.6712, 0.8353, 0.0022], ["Ga", 0.5016, 0.9989, 0.9988], ["Ga", 0.6729, 0.3361, 0.9996], ["Ga", 0.8396, 0.671, 0.9994], ["Ga", 0.8373, 0.1684, 0.0017], ["N", 0.17, 0.6657, 0.0122], ["N", 0.3351, 0.9989, 0.0138], ["N", 0.1693, 0.1635, 0.0149], ["N", 0.338, 0.4994, 0.0144], ["N", 0.5011, 0.8316, 0.0136], ["N", 0.504, 0.3352, 0.0126], ["N", 0.6722, 0.6682, 0.0141], ["N", 0.8398, 0.0023, 0.0143], ["N", 0.6683, 0.1667, 0.0136], ["N", 0.8387, 0.5035, 0.0133], ["N", 0.0059, 0.8367, 0.0134], ["N", 0.0008, 0.3345, 0.0154], ["Ga", 0.1669, 0.6664, 0.055], ["Ga", 0.3333, 0.9995, 0.0556], ["Ga", 0.167, 0.1655, 0.0566], ["Ga", 0.335, 0.5011, 0.0562], ["Ga", 0.4993, 0.8332, 0.0557], ["Ga", 0.5007, 0.334, 0.0553], ["Ga", 0.6675, 0.6663, 0.0559], ["Ga", 0.8346, 0.0006, 0.0564], ["Ga", 0.666, 0.1665, 0.0557], ["Ga", 0.8344, 0.5006, 0.0554], ["Ga", 0.001, 0.8337, 0.0557], ["Ga", 0.9996, 0.3341, 0.0567], ["N", 0.0, 0.5, 0.0698], ["N", 0.1667, 0.8333, 0.0698], ["N", 0.0, 0.0, 0.0698], ["N", 0.1667, 0.3333, 0.0698], ["N", 0.3333, 0.6667, 0.0698], ["N", 0.3333, 0.1667, 0.0698], ["N", 0.5, 0.5, 0.0698], ["N", 0.6667, 0.8333, 0.0698], ["N", 0.5, 0.0, 0.0698], ["N", 0.6667, 0.3333, 0.0698], ["N", 0.8333, 0.6667, 0.0698], ["N", 0.8333, 0.1667, 0.0698], ["Ga", 0.0, 0.5, 0.1121], ["Ga", 0.1667, 0.8333, 0.1121], ["Ga", 0.0, 0.0, 0.1121], ["Ga", 0.1667, 0.3333, 0.1121], ["Ga", 0.3333, 0.6667, 0.1121], ["Ga", 0.3333, 0.1667, 0.1121], ["Ga", 0.5, 0.5, 0.1121], ["Ga", 0.6667, 0.8333, 0.1121], ["Ga", 0.5, 0.0, 0.1121], ["Ga", 0.6667, 0.3333, 0.1121], ["Ga", 0.8333, 0.6667, 0.1121], ["Ga", 0.8333, 0.1667, 0.1121], ["N", 0.1667, 0.6667, 0.1259], ["N", 0.3333, 1.0, 0.1259], ["N", 0.1667, 0.1667, 0.1259], ["N", 0.3333, 0.5, 0.1259], ["N", 0.5, 0.8333, 0.1259], ["N", 0.5, 0.3333, 0.1259], ["N", 0.6667, 0.6667, 0.1259], ["N", 0.8333, 1.0, 0.1259], ["N", 0.6667, 0.1667, 0.1259], ["N", 0.8333, 0.5, 0.1259], ["N", 0.0, 0.8333, 0.1259], ["N", 1.0, 0.3333, 0.1259], ["Ga", 0.1667, 0.6667, 0.1681], ["Ga", 0.3333, 1.0, 0.1681], ["Ga", 0.1667, 0.1667, 0.1681], ["Ga", 0.3333, 0.5, 0.1681], ["Ga", 0.5, 0.8333, 0.1681], ["Ga", 0.5, 0.3333, 0.1681], ["Ga", 0.6667, 0.6667, 0.1681], ["Ga", 0.8333, 1.0, 0.1681], ["Ga", 0.6667, 0.1667, 0.1681], ["Ga", 0.8333, 0.5, 0.1681], ["Ga", 0.0, 0.8333, 0.1681], ["Ga", 1.0, 0.3333, 0.1681], ["N", 0.0, 0.5, 0.1819], ["N", 0.1667, 0.8333, 0.1819], ["N", 0.0, 0.0, 0.1819], ["N", 0.1667, 0.3333, 0.1819], ["N", 0.3333, 0.6667, 0.1819], ["N", 0.3333, 0.1667, 0.1819], ["N", 0.5, 0.5, 0.1819], ["N", 0.6667, 0.8333, 0.1819], ["N", 0.5, 0.0, 0.1819], ["N", 0.6667, 0.3333, 0.1819], ["N", 0.8333, 0.6667, 0.1819], ["N", 0.8333, 0.1667, 0.1819], ["Ga", 0.0, 0.5, 0.2241], ["Ga", 0.1667, 0.8333, 0.2241], ["Ga", 0.0, 0.0, 0.2241], ["Ga", 0.1667, 0.3333, 0.2241], ["Ga", 0.3333, 0.6667, 0.2241], ["Ga", 0.3333, 0.1667, 0.2241], ["Ga", 0.5, 0.5, 0.2241], ["Ga", 0.6667, 0.8333, 0.2241], ["Ga", 0.5, 0.0, 0.2241], ["Ga", 0.6667, 0.3333, 0.2241], ["Ga", 0.8333, 0.6667, 0.2241], ["Ga", 0.8333, 0.1667, 0.2241], ["N", 0.1667, 0.6667, 0.2379], ["N", 0.3333, 1.0, 0.2379], ["N", 0.1667, 0.1667, 0.2379], ["N", 0.3333, 0.5, 0.2379], ["N", 0.5, 0.8333, 0.2379], ["N", 0.5, 0.3333, 0.2379], ["N", 0.6667, 0.6667, 0.2379], ["N", 0.8333, 1.0, 0.2379], ["N", 0.6667, 0.1667, 0.2379], ["N", 0.8333, 0.5, 0.2379], ["N", 0.0, 0.8333, 0.2379], ["N", 1.0, 0.3333, 0.2379], ["H", 0.3333, 1.0, 0.26], ["H", 0.1667, 0.1667, 0.26], ["H", 0.3333, 0.5, 0.26], ["H", 0.5, 0.8333, 0.26], ["H", 0.6667, 0.6667, 0.26], ["H", 0.6667, 0.1667, 0.26], ["H", 0.8333, 0.5, 0.26], ["H", 0.0, 0.8333, 0.26], ["H", 1.0, 0.3333, 0.26], ["O", 0.167, 0.8354, 0.6472], ["Ga", 0.9999, 0.8104, 0.661], ["Ga", 0.1845, 0.1844, 0.9448], ["O", 0.0045, 0.9417, 0.8202], ["O", 0.9654, 0.3474, 0.9092], ["Ga", 0.7628, 0.5035, 0.7787], ["Dy", 0.7206, 0.6981, 0.7386], ["O", 0.3513, 0.8448, 0.8484], ["O", 0.6434, 0.5721, 0.7822], ["O", 0.8376, 0.1589, 0.9615], ["Dy", 0.3408, 0.8177, 0.9322], ["Ga", 0.9061, 0.7275, 0.875], ["Ga", 0.8568, 0.4914, 0.8327], ["O", 0.1648, 0.2441, 0.7902], ["O", 0.5779, 0.301, 0.692], ["Dy", 0.4006, 0.3599, 0.7862], ["Dy", 0.6722, 0.1756, 0.6658], ["O", 0.4827, 0.0181, 0.6437], ["Dy", 0.4964, 0.1688, 0.9305], ["O", 0.8884, 0.5848, 0.9015], ["Ga", 0.0122, 0.8274, 0.9404], ["O", 0.725, 0.8384, 0.6979], ["O", 0.6979, 0.2142, 0.9122], ["O", 0.6497, 0.3463, 0.6426], ["O", 0.9208, 0.4088, 0.8565], ["O", 0.9199, 0.1114, 0.6973], ["O", 0.1547, 0.3534, 0.6439], ["O", 0.1395, 0.4937, 0.8134], ["O", 0.4741, 0.5905, 0.8677], ["O", 0.4155, 0.1688, 0.7969], ["Dy", 0.3731, 0.3539, 0.8763], ["O", 0.4828, 0.2966, 0.7467], ["O", 0.4994, 0.4925, 0.6453], ["O", 0.3632, 0.9845, 0.9063], ["O", 0.7292, 0.3671, 0.8052], ["O", 0.7497, 0.8674, 0.8018], ["O", 0.5325, 0.5372, 0.9596], ["Ga", 0.4495, 0.4046, 0.7211], ["O", 0.7762, 0.5026, 0.7392], ["Dy", 0.3587, 0.8815, 0.6797], ["Dy", 0.4035, 0.0305, 0.7646], ["O", 0.3713, 0.4792, 0.7465], ["O", 0.1614, 0.8268, 0.9583], ["O", 0.6709, 0.9492, 0.8557], ["Dy", 0.3035, 0.6128, 0.8504], ["O", 0.144, 0.4077, 0.7059], ["Ga", 0.8433, 0.9549, 0.8357], ["O", 0.8554, 0.1007, 0.7592], ["O", 0.6179, 0.1573, 0.8415], ["O", 0.7813, 0.5851, 0.8481], ["Dy", 0.7959, 0.5079, 0.6779], ["Dy", 0.2349, 0.939, 0.8709], ["O", 0.9377, 0.8484, 0.7505], ["Dy", 0.158, 0.5245, 0.6663], ["Ga", 0.2785, 0.5596, 0.7299], ["Ga", 0.0672, 0.5296, 0.7826], ["O", 0.9973, 0.4618, 0.9592], ["O", 0.8606, 0.6908, 0.9599], ["Dy", 0.6929, 0.9797, 0.7268], ["O", 0.9265, 0.3643, 0.7698], ["Dy", 0.6959, 0.5221, 0.9293], ["O", 0.966, 0.4953, 0.6473], ["O", 0.0058, 0.0056, 0.9562], ["Dy", 0.9838, 0.0245, 0.7789], ["Ga", 0.6516, 0.3066, 0.7288], ["O", 0.4806, 0.9924, 0.9601], ["Dy", 0.1711, 0.4498, 0.9317], ["Ga", 0.4679, 0.3219, 0.6624], ["Ga", 0.6721, 0.8339, 0.8903], ["Ga", 0.8301, 0.0054, 0.9436], ["Dy", 0.6195, 0.6292, 0.8326], ["O", 0.2827, 0.926, 0.722], ["O", 0.7988, 0.8153, 0.863], ["O", 0.1529, 0.3071, 0.9655], ["Ga", 0.058, 0.81, 0.8116], ["O", 0.6731, 0.8381, 0.6434], ["O", 0.3484, 0.6828, 0.6449], ["O", 0.3354, 0.3106, 0.6918], ["O", 0.6915, 0.3433, 0.9595], ["Ga", 0.5262, 0.9623, 0.8375], ["O", 0.205, 0.3738, 0.8535], ["Dy", 0.949, 0.2878, 0.7279], ["O", 0.9542, 0.6146, 0.7955], ["O", 0.8115, 0.0145, 0.9052], ["Ga", 0.5674, 0.8083, 0.7888], ["O", 0.6902, 0.705, 0.9141], ["O", 0.8243, 0.129, 0.6448], ["O", 0.5098, 0.7909, 0.9123], ["O", 0.4936, 0.397, 0.8306], ["O", 0.9127, 0.151, 0.8258], ["O", 0.6374, 0.1568, 0.7502], ["O", 0.836, 0.6729, 0.6446], ["O", 0.5683, 0.0046, 0.6956], ["Ga", 0.5516, 0.6967, 0.9411], ["O", 0.3107, 0.1791, 0.6446], ["Dy", 0.7991, 0.1824, 0.8773], ["O", 0.3224, 0.1614, 0.9603], ["Ga", 0.1029, 0.3076, 0.8212], ["O", 0.0559, 0.7488, 0.8488], ["O", 0.5208, 0.3541, 0.9079], ["O", 0.214, 0.2846, 0.9122], ["O", 0.6864, 0.8536, 0.9626], ["O", 0.9731, 0.7173, 0.6956], ["Dy", 0.0846, 0.7743, 0.7387], ["Dy", 0.1345, 0.199, 0.6734], ["Dy", 0.7584, 0.1836, 0.7928], ["O", 0.5996, 0.556, 0.7029], ["O", 0.0401, 0.8665, 0.9016], ["O", 0.1648, 0.6153, 0.7493], ["O", 0.5846, 0.7883, 0.7504], ["O", 0.1838, 0.8785, 0.7818], ["O", 0.542, 0.9646, 0.7955], ["Dy", 0.5325, 0.6736, 0.6726], ["O", 0.453, 0.6655, 0.8119], ["O", 0.8151, 0.3305, 0.7018], ["Ga", 0.8342, 0.3073, 0.9415], ["O", 0.35, 0.6797, 0.6988], ["Ga", 0.8187, 0.9735, 0.6668], ["Ga", 0.9992, 0.5135, 0.8904], ["Ga", 0.4955, 0.2269, 0.8327], ["O", 0.1906, 0.6167, 0.8965], ["O", 0.9881, 0.9769, 0.6501], ["O", 0.344, 0.6429, 0.9588], ["O", 0.3478, 0.1522, 0.8584]]}, "definitions": "The barrier for holes is the channel's valence edge less the insulator's, and that for electrons is the insulator's conduction edge less the channel's. By our own rule, the glass's valence edge passes over one filled level for every 20 anions, which in oxides usually puts it 0.2 to 0.7 eV under the highest, and with nitrogen can put it further. Its conduction edge passes over up to as many empty levels that are spread over fewer than ten atoms.", "run_times": ["r²SCAN and HSE06 on the channel's crystal in our DFT code (4 atoms): 11 s on 16 vCPUs (Intel Xeon).", "melt, quench and vibrations of the glass with PET-MAD, 6 runs (110 atoms): 1,610 to 2,680 s each on 4 vCPUs (AMD EPYC).", "r²SCAN relaxation of the glass in our DFT code, 6 runs (110 atoms): 219 to 532 s each on 16 vCPUs (Intel Xeon).", "levels of the glass in our DFT code, once with HSE06 and twice with dielectric-dependent PBE0, 6 runs (110 atoms): 431 to 652 s each on 16 vCPUs (Intel Xeon).", "melt and quench of the insulator on the channel with PET-MAD, 10 runs (292 atoms): 1,109 to 2,661 s each on 16 vCPUs (AMD EPYC).", "r²SCAN relaxation of the stack in our DFT code, 10 runs (382 atoms): 568 to 972 s each on 16 vCPUs (Intel Xeon)."]}